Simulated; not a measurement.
{"formula": "TaPd8Al2", "space_group": "C2/m", "property": "relaxed structure and formation energy", "method": {"name": "r²SCAN", "program": "dft", "known_error": "On alloys and other crystals with few anions or none in our tests, it missed measured formation enthalpies by 0.05 eV per atom and volumes by 1.5% on average. Its competing phases and elements may have used any of our builds. Put on one zero, their energies agreed within 0.13 meV per atom in nine of ten, but about one magnetic run in fifty ended in another state."}, "notes": ["A learned potential took the relaxation's first steps, and DFT finished it. No distortion of lower symmetry was looked for, except any that an order of spins or orbitals brings, so the crystal may be unstable against one.", "The values with spin–orbit coupling rest on a further run, with no atom moved. All the others leave it out.", "The hull is built from a list of measured and predicted phases of these elements, in the same method. Most of those were relaxed by a learned potential and then loosely by DFT, which in a few left the potential's cell as it was.", "In our tests the cohesive energies of 22 transition metals missed by 0.4 eV per atom on average, and a compound carries its elements' errors in proportion.", "The states at the Fermi level are averaged over about 0.1 eV.", "A label such as Pd1 counts that element's sites, in the structure's order.", "The formation energy is relative to bcc Ta, fcc Pd (ferromagnetic in r²SCAN, unlike the real metal; the moments lower that metal by about 10 meV per Pd atom) and fcc Al.", "Our list of phases has no other structure of this formula, so none was compared."], "structure": {"cell": {"a": 13.735, "b": 4.032, "c": 6.295, "beta": 110.75}, "sites": [["Ta", "2a", 0, 0, 0], ["Pd", "4i", 0.1099, 0, 0.4599], ["Pd", "4i", 0.1779, 0, 0.9283], ["Pd", "4i", 0.35, 0, 0.7945], ["Pd", "4i", 0.4618, 0, 0.2686], ["Al", "4i", 0.2859, 0, 0.3446]], "relaxed_in": "r²SCAN", "before_relaxation": {"source": "a calculated one from the Alexandria database", "space_group": "C2/m", "cell": {"a": 13.848, "b": 4.07, "c": 6.368, "beta": 110.99}, "sites": [["Ta", "2a", 0, 0, 0], ["Pd", "4i", 0.1097, 0, 0.4606], ["Pd", "4i", 0.1779, 0, 0.929], ["Pd", "4i", 0.3496, 0, 0.7933], ["Pd", "4i", 0.4619, 0, 0.2678], ["Al", "4i", 0.2865, 0, 0.3439]]}}, "values": {"formation_energy_eV_per_atom": -0.598, "energy_above_hull_meV_per_atom": 57, "cohesive_energy_eV_per_atom": 4.96, "band_gap_eV": 0.0, "states_at_fermi_level_per_eV_per_atom": 0.46, "unenhanced_sommerfeld_coefficient_mJ_per_K2_per_mol_of_atoms": 1.1, "density_g_per_cm3": 11.06, "volume_Å3_per_atom": 14.82, "magnetic_order": "none", "formation_energy_with_spin_orbit_eV_per_atom": -0.596, "band_gap_with_spin_orbit_eV": 0.0, "states_at_fermi_level_with_spin_orbit_per_eV_per_atom": 0.47, "dimensions_of_bonding": 3, "is_polar": false, "nearest_neighbours_Å": {"Pd–Al": 2.51, "Ta–Pd": 2.64}, "neighbours": {"Ta": "12 Pd at 2.64 to 2.85 Å [cuboctahedron]", "Pd1": "3 Al (2 at 2.53 and 1 at 2.76 Å), 9 Pd at 2.75 to 3.23 Å and 1 Ta at 2.75 Å", "Pd2": "3 Al (1 at 2.51 and 2 at 2.81 Å), 1 Ta at 2.64 Å and 8 Pd (2 at 2.75, 3 at 2.76 and 3 at 2.78 Å) [cuboctahedron]", "Pd3": "3 Al (1 at 2.65 and 2 at 2.68 Å), 7 Pd (3 at 2.75, 3 at 2.78 and 1 at 2.83 Å) and 2 Ta at 2.85 Å", "Pd4": "1 Al at 2.62 Å, 9 Pd at 2.72 to 3.02 Å and 2 Ta at 2.80 Å", "Al": "10 Pd at 2.51 to 2.81 Å"}, "shortest_distances_of_other_pairs_Å": {"Al–Al": 3.2, "Ta–Al": 3.75}, "lowest_mixture_of_other_formulas": [{"formula": "TaPd6Al", "space_group": "P4/mmm", "share_of_atoms": 0.727, "formation_energy_eV_per_atom": -0.589, "structure_is_from": "Alexandria"}, {"formula": "Pd2Al", "space_group": "Pnma", "share_of_atoms": 0.273, "formation_energy_eV_per_atom": -0.828, "structure_is_from": "the Materials Project"}], "energy_above_that_mixture_meV_per_atom": 57}, "notes_on_the_results": {"notes": ["No lower state came from starting with parallel spins."]}, "run_times": {"relaxation_and_ground_state": ["The learned potential PET-MAD, first guess at the structure, which DFT may not use (11 atoms): 10 s on 4 vCPUs (AMD EPYC).", "r²SCAN single point, 2 runs (11 atoms): 15 s (192 k-points, light settings) and 36 s (72 k-points, spin-polarised) on 4 vCPUs (Intel Xeon).", "r²SCAN single point, 3 runs (11 atoms): from 8 s (192 k-points, spin-polarised, light settings) to 19 s (576 k-points) on 16 vCPUs, summing to 39 s.", "r²SCAN relaxation (11 atoms, 243 k-points, 5 steps): 14 s on 16 vCPUs (Intel Xeon).", "r²SCAN single point with band energies (11 atoms, 300 k-points, bands at 348 k-points): 49 s on 16 vCPUs (Intel Xeon).", "r²SCAN single point with density of states (11 atoms, 135 k-points, 1,080-point k-mesh for the density of states): 10 s on 16 vCPUs (Intel Xeon).", "r²SCAN+SOC single point with density of states (11 atoms, 135 k-points, 1,080-point k-mesh for the density of states): 57 s on 16 vCPUs (Intel Xeon).", "Together these used 49 vCPU-minutes."]}}